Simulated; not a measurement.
{"formula": "Cs3NaNp2Te6", "space_group": "C2/m", "property": "band gap", "method": {"name": "HSE06, without phonons or spin–orbit coupling", "program": "dft", "known_error": "We have no test on such magnets, and in our tests on four magnetic dioxides of actinides HSE06 missed the measured gap by 0.3 eV on average."}, "notes": ["Whether the gap is direct is judged in the zone of the magnetic cell, which is twice as large as the crystal's primitive cell and folds its bands.", "Spin–orbit coupling, which is left out, splits a partly filled f shell, and may change this gap markedly.", "The remaining notes are on the crystal's structure and ground state.", "A partly filled 5f shell has several states in r²SCAN, and a calculation can end in one that is up to 0.1 eV per atom above the lowest, with another gap and another ranking of the magnetic orders.", "The ground state's moments on neptunium are the spins alone, without the orbital moments that spin–orbit coupling brings. The real moments on neptunium, and their order, may be quite different, or they may vanish.", "r²SCAN+rVV10 can choose the wrong magnetic order, or give one to a crystal that really has none."], "caution": "The crystal's structure or ground state is in some doubt; see the notes after the results.", "structure": {"cell": {"a": 7.955, "b": 13.758, "c": 9.175, "beta": 106.55}, "sites": [["Cs", "2a", 0, 0, 0], ["Cs", "4g", 0, 0.3451, 0], ["Na", "2d", 0, 0.5, 0.5], ["Np", "4h", 0, 0.1679, 0.5], ["Te", "4i", 0.2092, 0, 0.6863], ["Te", "8j", 0.2424, 0.3222, 0.6942]], "relaxed_in": "r²SCAN+rVV10", "starting_structure": "a calculated one from the Alexandria database"}, "values": {"band_gap_eV": 1.66, "gap_type": "direct", "least_direct_gap_eV": 1.66, "band_gap_with_spin_orbit_eV": null}, "ground_state": {"method": "r²SCAN+rVV10", "program": "dft", "energy_above_hull_meV_per_atom": 35, "band_gap_eV": 0.94, "band_gap_with_spin_orbit_eV": 0.79, "magnetic_order": "antiferromagnetic"}, "notes_on_the_results": {"notes": ["HSE06 with spin–orbit coupling isn't set up here for magnets. The change that the coupling makes in r²SCAN+rVV10 would leave a gap of 1.51 eV, but what it does to this partly filled shell there needn't hold in HSE06.", "The remaining notes are on the crystal's structure and ground state.", "The ground state's band edges weren't searched for again with spin–orbit coupling, so its gap with that may be too wide."]}, "run_times": {"this_property": ["HSE06 single point with band energies, 2 runs (24 atoms, 6 k-points, bands at 8 k-points, spin-polarised): 42 to 69 min each on 32 vCPUs (Intel Xeon).", "PBEsol+U single point, with its SCF unconverged (24 atoms, 4 k-points, spin-polarised): 8.6 min on 4 vCPUs (AMD EPYC).", "PBEsol+U single point, 2 runs (24 atoms, 4 k-points, spin-polarised): 50 s to 19 min each on 4 vCPUs (Intel Xeon).", "PBEsol+U search for the lowest filling of the orbitals (24 atoms, 4 k-points, spin-polarised, light settings): 17 min on 4 vCPUs (Intel Xeon).", "Together these used 62 vCPU-hours."]}}